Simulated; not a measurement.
{"molecule": "Cr(C6H6)(CO)3", "what": "The cross section and rate for the ionisation of (benzene)tricarbonylchromium by electrons, with its polarisability, in the gas", "formula": "C9H6CrO3", "ligands": {"C6H6": "benzene", "CO": "carbonyl"}, "about": "Each species is calculated as one molecule in vacuum, in its lowest form found. Molecules are chosen to fill series, and some have never been made.", "series": ["The ions of M(C6H6)(CO)3, in the gas", "The ions of Cr(C6H6)(CO)ₙ, in the gas"], "method": {"structure": "The lowest form found of the neutral, a singlet, from starts that the learned potential OrbMol-v2 proposed. It was relaxed in ωB97X-D3(BJ), in PySCF.", "cross_section": "The binary-encounter-Bethe (BEB) model of Kim and Rudd (Phys. Rev. A 50, 3954), a formula with no fitted constant, on the binding and kinetic energies of Hartree–Fock orbitals from PySCF 2.15.1. Those are in def2-TZVP. The level with the largest share (100%) of the orbital that ωB97X-D3(BJ)'s ion lacks is moved to ωB97M-V's vertical ionisation energy, as is any that lies above that, and the others keep Hartree–Fock's energies, which are often too deep. The rates depend strongly on those levels, so they're rougher than the peak. It's the total over all the ions that a collision gives, but leaves out excitation followed by autoionisation. Orbitals of like energies are listed together. Atoms beyond Ne have that basis uncontracted, and SBKJC core potentials, after Huo and Kim (Chem. Phys. Lett. 319, 576). Ionisation from those cores is left out.", "on_G₀W₀'s_levels": "The same sum, on ωB97X-D3(BJ)'s orbitals in that basis, with their binding energies from PySCF's G₀W₀ (density-fitted, by analytic continuation), and with no level moved. Each estimates a band of the photoelectron spectrum, without spin–orbit coupling, though beyond about 20 eV a real band often breaks up into satellites. Levels that DFT puts deeper than 40 eV only keep DFT's energies, and are marked so. A level's make-up is Löwdin's, in the free atoms' orbitals.", "dipole_and_polarisability": "ωB97M-V without its VV10 term, in PySCF, with all electrons in x2c-TZVPPall and diffuse functions. The polarisability is the electronic part alone, from the dipole in small static fields."}, "checks_against_measurements": ["On 1 measured peak cross section of a transition metal's compound, BEB on Hartree–Fock's levels is off by 0.30 Å² (2.0%), but that is too few to judge. BEB on G₀W₀'s levels is off by 9.7%.", "The rates, and the cross sections away from the peak, aren't checked.", "On 23 measured first photoelectron bands of transition metals' compounds (mostly closed shells), G₀W₀ is off by a mean of 0.25 eV (2.6%) and at most 0.7 eV, which passes the limit of 5% that was set beforehand. Their deeper levels aren't checked.", "On 16 measured polarisabilities (of hydrides, halides, three metallocenes and OsO4), ωB97M-V is off by a mean of 0.31 Å³ (3.6%), which passes the limit of 6% that was set beforehand, as do its trends. It had no case like this one, so this counts as unchecked."], "doubts": ["Some of these results are doubtful; see the notes after them."], "vertical_ionisation_energy_eV": {"ωB97M-V": 7.15, "PBE0-D3(BJ)": 7.3, "r²SCAN-D4": 7.49, "B2GP-PLYP-D3(BJ)": 8.15}, "Hartree–Fock_orbitals_[binding_eV,kinetic_eV,electrons]": [[7.9, 80.2, 4, "moved to the ionisation energy"], [9.9, 113.9, 2], [11.3, 33.2, 4], [14.5, 36.4, 6], [15.4, 55.7, 4], [16.3, 53.0, 6], [16.8, 49.2, 6], [17.3, 33.8, 4], [17.8, 39.4, 2], [18.1, 48.7, 2], [18.5, 34.5, 2], [20.5, 26.5, 2], [20.9, 70.1, 4], [21.6, 59.9, 2], [23.5, 38.9, 4], [28.9, 42.0, 4], [32.6, 39.0, 2], [39.9, 77.0, 6], [60.7, 83.1, 6], [95.7, 45.8, 2], [307.5, 436.0, 18], [561.0, 794.4, 6]], "BEB_cross_section_Å²": {"8 eV": 0.248, "10 eV": 0.855, "12 eV": 1.63, "15 eV": 3.11, "20 eV": 6.89, "30 eV": 14.1, "50 eV": 20.9, "70 eV": 23.1, "100 eV": 23.3, "200 eV": 19.6, "500 eV": 12.1, "1000 eV": 7.46}, "its_peak": {"eV": 87, "Å²": 23.4}, "BEB_rate_coefficient_for_Maxwellian_electrons_m³_per_s": {"kT = 2 eV": {"value": 1e-15, "with_the_methods'_highest_and_lowest_ionisation_energies": [6e-16, 1e-15]}, "kT = 3 eV": {"value": 5.5e-15, "with_the_methods'_highest_and_lowest_ionisation_energies": [4e-15, 5.5e-15]}, "kT = 5 eV": {"value": 2.9e-14, "with_the_methods'_highest_and_lowest_ionisation_energies": [2.5e-14, 2.9e-14]}, "kT = 10 eV": {"value": 1.5e-13, "with_the_methods'_highest_and_lowest_ionisation_energies": [1.3e-13, 1.5e-13]}}, "on_G₀W₀'s_levels": {"G₀W₀_levels_[binding_eV,kinetic_eV,electrons,make-up]": [[7.2, 86.3, 4, "60% Cr 3d, 23% C 2p"], [7.2, 103.8, 2, "72% Cr 3d"], [10.9, 37.3, 4, "86% C 2p"], [13.1, 39.2, 6, "67% C 2p"], [13.3, 59.8, 4, "27% C 2s, 26% O 2p"], [14.6, 54.2, 6, "65% O 2p, 30% C 2p"], [15.0, 49.6, 6, "56% O 2p, 37% C 2p"], [15.4, 49.1, 2, "39% C 2p, 37% O 2p"], [15.7, 34.9, 4, "66% C 2p, 23% H 1s"], [15.8, 39.8, 2, "93% C 2p"], [16.7, 35.5, 2, "41% H 1s, 35% C 2p"], [17.8, 70.6, 4, "54% O 2p, 20% O 2s"], [18.3, 56.8, 2, "30% O 2p, 29% C 2s"], [18.4, 26.9, 2, "59% C 2p, 26% H 1s"], [20.6, 39.8, 4, "49% C 2p, 32% C 2s"], [24.6, 43.1, 4, "59% C 2s, 27% C 2p"], [27.5, 39.7, 2, "67% C 2s"], [33.5, 78.1, 6, "57% O 2s"], [52.4, 82.6, 6, "98% Cr 3p", "DFT's"], [82.4, 45.4, 2, "94% Cr 3s", "DFT's"], [281.3, 435.4, 18, "99% C 1s", "DFT's"], [524.3, 793.7, 6, "100% O 1s", "DFT's"]], "BEB_cross_section_Å²": {"8 eV": 0.315, "10 eV": 1.12, "12 eV": 2.05, "15 eV": 4.07, "20 eV": 9.38, "30 eV": 17.8, "50 eV": 25.3, "70 eV": 27.4, "100 eV": 27.3, "200 eV": 22.7, "500 eV": 13.8, "1000 eV": 8.52}, "its_peak": {"eV": 83, "Å²": 27.6}, "BEB_rate_coefficient_for_Maxwellian_electrons_m³_per_s": {"kT = 2 eV": 1.3e-15, "kT = 3 eV": 7.3e-15, "kT = 5 eV": 3.8e-14, "kT = 10 eV": 1.8e-13}, "agreement": "Its first level, at 7.16 eV, is within 1% of ωB97M-V's vertical ionisation energy. Its peak is 18% above that on Hartree–Fock's levels, and its rate at kT = 3 eV is 31% above theirs."}, "in_ωB97M-V": {"dipole_moment_D": 4.91, "mean_polarisability_Å³": 20.3}, "atoms_in_ωB97X-D3(BJ)_Å": "Cr 0.000 0.000 0.000; C 2.172 0.182 -0.219; C 1.796 0.740 1.014; C 0.790 1.746 1.063; C 0.173 2.181 -0.123; C 0.554 1.615 -1.373; C 1.548 0.622 -1.421; H 2.912 -0.620 -0.252; H 2.243 0.371 1.939; H 0.467 2.149 2.024; H -0.629 2.921 -0.081; H 0.045 1.922 -2.288; H 1.807 0.157 -2.373; C -0.618 -0.677 1.610; O -0.987 -1.081 2.622; C -1.749 0.116 -0.599; O -2.831 0.212 -0.978; C 0.096 -1.725 -0.668; O 0.180 -2.791 -1.092", "notes_on_the_results": {"doubts": ["The double hybrid lies 0.66 eV outside the other functionals' range for the vertical ionisation energy. Either side may be wrong, as where one determinant describes a species badly.", "In PBE0-D3(BJ) and r²SCAN-D4, Cr(C6H6)(CO)3⁺ at the neutral's structure slid away from the electronic state that it started in."]}, "run_times": ["ωB97X-D3(BJ) relaxations of a neutral species, with its vibrations, and its single points in four functionals and with spin–orbit coupling, and its ions at that structure, its Hartree–Fock orbitals and its dipole in small fields, in PySCF (19 atoms): 2,674 s on 16 vCPUs (AMD EPYC).", "ωB97X-D3(BJ) single points of a neutral and its cation, with the neutral's Hartree–Fock orbitals and G0W0 levels, in PySCF (19 atoms): 343 s on 16 vCPUs (AMD EPYC)."]}